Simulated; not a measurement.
{"formula": "MoFe6Al5", "space_group": "Cmmm", "property": "altermagnetism and spin splitting", "method": {"name": "r²SCAN", "program": "dft", "known_error": "Its classing of a given order agreed with a second analysis for all 137 antiferromagnets in our tests, so it is as sure as the calculated order and structure."}, "notes": ["The remaining notes are on the crystal's structure and ground state.", "r²SCAN puts the magnetic metals Cr, Fe and Co too low in energy beside many of their compounds, so one that has been made can seem unstable, most of all where that element is among its competing phases.", "r²SCAN can give a metal moments that are too large, or that the real one lacks, and can choose the wrong order."], "caution": "The crystal's structure or ground state is in some doubt; see the notes after the results.", "values": {"is_altermagnet": false, "largest_spin_moment_within_a_sphere_μB": 2.0}, "structure": {"cell": {"a": 4.111, "b": 12.39, "c": 5.857}, "sites": [["Mo", "2a", 0, 0, 0], ["Fe", "4l", 0, 0.5, 0.2491], ["Fe", "8n", 0, 0.1684, 0.2489], ["Al", "2d", 0, 0, 0.5], ["Al", "4i", 0, 0.335, 0], ["Al", "4j", 0, 0.3358, 0.5]], "relaxed_in": "r²SCAN", "starting_structure": "a guess, made by putting other elements into a known structure and scaling its cell"}, "ground_state": {"method": "r²SCAN", "program": "dft", "energy_above_hull_meV_per_atom": 119, "magnetic_order": "antiferromagnetic"}, "notes_on_the_results": {"notes": ["In the calculated order, spins are opposed in half of the Fe2–Fe2 pairs at 2.88 Å and in none at 2.92 Å. An element's sites are numbered as they come in the structure. The real crystal's pattern can be another.", "It isn't an altermagnet, since a translation takes one spin's atoms to the other's, which makes the two spins' bands the same at every k-point. None of the orders that were searched is one.", "The remaining notes are on the crystal's structure and ground state.", "Another structure of this formula, one from Alexandria in space group C2/m, lies 11 meV per atom below the crystal.", "In its magnetic order, a distortion shifts atoms by up to 0.03 Å, which is averaged out in the structure that is given."]}}